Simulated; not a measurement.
{"formula": "Ru2CrAl", "space_group": "Fm-3m", "property": "magnetic ground state among collinear orders", "method": {"name": "r²SCAN", "program": "dft", "known_error": "On metals of V to Ni other than oxides and halides in our tests, it told rightly whether a magnet has a net moment or is an antiferromagnet in 82 of 96, made strong magnets' net moments 14% too large on average, and gave moments to 13 of 22 that have no magnetic order. Its competing phases and elements may have used any of our builds. Put on one zero, their energies agreed within 0.13 meV per atom in nine of ten, but about one magnetic run in fifty ended in another state."}, "notes": ["The moments are spins alone, and a site's is that within a sphere whose radius is about 0.4 of its atom's shortest bond.", "r²SCAN puts the magnetic metals Cr, Fe and Co too low in energy beside many of their compounds, so one that has been made can seem unstable, most of all where that element is among its competing phases.", "Plain r²SCAN's moments in the antiferromagnetic metals that we tested were about right where the measured ones are large, but 1 to 2 μB too high where those are about 2 μB or less. Plain r²SCAN also gives moments, small or large, to many metals that have no magnetic order."], "caution": "Some of these results are doubtful; see the notes after them.", "structure": {"cell": {"a": 5.938}, "sites": [["Ru", "8c", 0.25, 0.25, 0.25], ["Cr", "4a", 0, 0, 0], ["Al", "4b", 0.5, 0.5, 0.5]], "relaxed_in": "r²SCAN", "starting_structure": "a calculated one from the Open Quantum Materials Database"}, "values": {"magnetic_order": "antiferromagnetic", "kind_of_order_is_decided_in_this_method": true, "net_moment_μB_per_formula_unit": 0.0, "site_moments_μB": {"Cr": [1.67, -1.67]}, "list_of_orders": [{"order": "the ground state's order (spins opposed in 2/3 of the Cr–Cr pairs at 4.20 Å and 1/3 at 5.94 Å)", "energy_meV_per_magnetic_atom": -25}, {"order": "spins opposed in 2/3 of the Cr–Cr pairs at 4.20 Å and none at 5.94 Å", "energy_meV_per_magnetic_atom": -22}, {"order": "parallel spins", "energy_meV_per_magnetic_atom": 0}, {"order": "spins opposed in half of the Cr–Cr pairs at 4.20 Å and all at 5.94 Å", "energy_meV_per_magnetic_atom": 18.2}]}, "ground_state": {"method": "r²SCAN", "program": "dft", "energy_above_hull_meV_per_atom": 6}, "notes_on_the_results": {"notes": ["By their coarse meshes of k-points, the list's energies can be several meV off.", "The crystal lies 6 meV per atom above another structure of this formula, one from OQMD in space group P4/mmm.", "Spins are opposed in 2/3 of the Cr–Cr pairs at 4.20 Å and in 1/3 at 5.94 Å.", "This is the lowest state found from eight collinear starts. The list's distances and energies, per Cr, are from rougher runs with fewer k-points, on the structure relaxed from parallel spins. With the two compared states relaxed and with the full k-points, this state lies 26 meV per Cr below parallel spins. The list leaves out the state without moments, which lies at +334."]}}